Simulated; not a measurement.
{"formula": "VRuRh2", "space_group": "P4/mmm", "property": "Mössbauer parameters", "of": {"nucleus": "99Ru"}, "method": {"name": "r²SCAN", "program": "dft", "known_error": "In our tests its isomer shifts missed 11 measured ones by 0.06 mm/s on average, of a range of 1.9."}, "notes": ["The parameters are for atoms at rest. Velocities are for the γ ray of 89.4 keV. The coupling is eQVzz, for the excited level's tabulated quadrupole moment Q of +231 mb (Stone, IAEA, INDC(NDS)-0833, 2021).", "The isomer shift is against Ru metal, from the density at the nucleus by a straight line that is fitted to the measured shifts of 11 sites. Four of those are complex ions, which we calculated in salts of our own choice. We haven't compared this nucleus's calculated couplings with measured ones."], "structure": {"cell": {"a": 3.756, "c": 3.805}, "sites": [["V", "1a", 0, 0, 0], ["Ru", "1c", 0.5, 0.5, 0], ["Rh", "2e", 0, 0.5, 0.5]], "relaxed_in": "r²SCAN", "starting_structure": "a calculated one from the Alexandria database"}, "values": {"sites": {"Ru": {"isomer_shift_mm_per_s": 0.01, "quadrupole_coupling_mm_per_s": -0.14, "Vzz_1e21_V_per_m2": -1.85, "asymmetry": 0, "Vzz_axis": "along c"}}}, "ground_state": {"method": "r²SCAN", "program": "dft", "energy_above_hull_meV_per_atom": 33, "magnetic_order": "none"}, "notes_on_the_results": {"notes": ["By Löwdin's projections, Ru's d orbitals hold 7.29 electrons, and dxy + dx²−y² − (dxz + dyz)/2 − dz² is +0.06, with z along the axis of Vzz. These counts move charge from anions to cations, so they compare only between sites with like neighbours, and to about 0.03 electron. A positive imbalance makes Vzz more positive, but uneven p orbitals, which aren't counted, often outweigh it."]}, "run_times": {"this_property": ["r²SCAN single point with electric field gradients (4 atoms, 18,000 k-points): 17 s on 16 vCPUs (AMD EPYC).", "r²SCAN single point with electric field gradients (4 atoms, 7,168 k-points): 28 s on 4 vCPUs (AMD EPYC).", "r²SCAN single point (4 atoms, 3,920 k-points): 18 s on 4 vCPUs (AMD EPYC).", "Together these used 7.6 vCPU-minutes."]}}